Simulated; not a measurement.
{"series": "Oxygen vacancies in whole cells of amorphous In–Ga–Zn oxides with In:Ga = 3:1", "what_changes": "Zn's share of the cations, and the rate of cooling where the members' names differ in it", "about": "These values are gathered from the members' own records, and the series may have further members that aren't given here. A pair of members is compared in the methods that have both. The methods disagree on it if two put it in opposite orders, each by more than any stated margin, and it's otherwise too close to tell if one is within that margin. Signs are counted likewise. A percentage is null where the mean size is within the margin. Agreement between methods doesn't show that they're right.", "quantities": [{"quantity": "the mean over cells of the level (+2/0) between a cell's lowest forms, from the conduction edge, in eV", "methods_and_checks": ["Plane-wave PAW DFT, in periodic amorphous cells of about 72 metal atoms that a learned potential quenched and r²SCAN relaxed. r²SCAN found the structures, and the hybrids are single points there. DD-PBE0 has 1/ε∞ of exact exchange, and HISS is a double range-separated hybrid. \"HSE06, relaxed\" is no single point, but has each structure converged again in HSE06. The hybrids ran only at each cell's weightiest sites and saddles, of which there are mostly 10 to 25. The ionised vacancy's lowest site is the lowest of a search with a short anneal, net of any lasting gain that was found in the glass, and without changes that span the cell, which can lie lower. A neutral form counts only if it keeps its electrons, though one that gives them to the conduction band may lie lower. The methods share their cells, so they can agree on a difference that is only the cells' scatter, and the margin is only about one standard error of a difference. A formation energy has the Fermi level at the same method's conduction edge, with the atoms at rest, counts O from ½O₂ and H from ½H₂, and has Kumagai and Oba's correction for a charge's images, as the mean over the cell's converged structures at that charge. The level is the Fermi level at which the lowest forms that were found at the two charges tie, wherever they lie in the cell. It's counted from that edge, so one in the gap is negative. We found no measured thermodynamic level or formation energy of this defect in an amorphous film, so those and their trends with composition are unchecked. In crystalline ZnO, each method makes the vacancy deep, with no stable +1 charge, as is observed. Its filled level's depth there was 32% (1.0 eV) less than its absorption peak's energy in HSE06, which misses our bar of 0.8 eV, and 9 to 11% less in DD-PBE0 and HISS. With no bar set, 53 neutral vacancies' filled levels in amorphous InGaZnO₄ were compared with the mean optical depths of states in two sorts of transistor, which were put down to vacancies only by comparison with DFT. On average HSE06's were 17 and 31% too shallow, DD-PBE0's 36 and 13% too deep, and HISS's within 15%. HSE06's gap of amorphous InGaZnO₄ is 21% under measured ones, and DD-PBE0's and HISS's are 8 to 9% over."], "members": [{"member": "In:Ga:Zn = 3:1:0, cooled at 10 K/ps", "note": "8 cells have it, and the standard error is about 0.04. In 1 of those cells it rests on a trap that is shallow in r²SCAN, and half or more of such forms ionised in a larger cell.", "r²SCAN": 0.67, "HSE06": 0.51, "DD-PBE0": 0.19, "HISS": 0.24, "HSE06, relaxed": 0.47}, {"member": "In:Ga:Zn = 3:1:1, cooled at 10 K/ps", "note": "8 cells have it, and the standard error is about 0.08. In 1 of those cells it rests on a trap that is shallow in r²SCAN, and half or more of such forms ionised in a larger cell.", "r²SCAN": 0.59, "HSE06": 0.45, "DD-PBE0": 0.11, "HISS": 0.19, "HSE06, relaxed": 0.41}, {"member": "In:Ga:Zn = 3:1:2, cooled at 10 K/ps", "note": "7 cells have it, and the standard error is about 0.07. In 1 of those cells it rests on a trap that is shallow in r²SCAN, and half or more of such forms ionised in a larger cell.", "r²SCAN": 0.58, "HSE06": 0.43, "DD-PBE0": 0.09, "HISS": 0.15, "HSE06, relaxed": 0.39}], "agreement": {"margin": 0.12, "all methods": {"on_each_member's_sign": {"agree": 1, "disagree": 0, "too_close_to_tell": 2}, "on_each_pair's_order": {"agree": 0, "disagree": 0, "too_close_to_tell": 3}}, "HSE06 against r²SCAN": {"on_each_member's_sign": {"agree": 3, "disagree": 0}, "on_each_pair's_order": {"agree": 0, "disagree": 0, "too_close_to_tell": 3}, "mean_difference": -0.15, "mean_absolute_difference_as_percent_of_the_mean_size": 24.5, "mean_absolute_difference_in_changes_between_members_as_percent_of_their_mean_size": null}, "DD-PBE0 against r²SCAN": {"on_each_member's_sign": {"agree": 1, "disagree": 0, "too_close_to_tell": 2}, "on_each_pair's_order": {"agree": 0, "disagree": 0, "too_close_to_tell": 3}, "mean_difference": -0.483, "mean_absolute_difference_as_percent_of_the_mean_size": 78.8, "mean_absolute_difference_in_changes_between_members_as_percent_of_their_mean_size": null}, "HISS against r²SCAN": {"on_each_member's_sign": {"agree": 3, "disagree": 0}, "on_each_pair's_order": {"agree": 0, "disagree": 0, "too_close_to_tell": 3}, "mean_difference": -0.42, "mean_absolute_difference_as_percent_of_the_mean_size": 68.5, "mean_absolute_difference_in_changes_between_members_as_percent_of_their_mean_size": null}, "HSE06, relaxed against r²SCAN": {"on_each_member's_sign": {"agree": 3, "disagree": 0}, "on_each_pair's_order": {"agree": 0, "disagree": 0, "too_close_to_tell": 3}, "mean_difference": -0.19, "mean_absolute_difference_as_percent_of_the_mean_size": 31.0, "mean_absolute_difference_in_changes_between_members_as_percent_of_their_mean_size": null}}}, {"quantity": "the mean over cells of a cell's lowest formation energy at charge +2, with the Fermi level at the conduction edge, in eV", "methods_and_checks": ["Plane-wave PAW DFT, in periodic amorphous cells of about 72 metal atoms that a learned potential quenched and r²SCAN relaxed. r²SCAN found the structures, and the hybrids are single points there. DD-PBE0 has 1/ε∞ of exact exchange, and HISS is a double range-separated hybrid. \"HSE06, relaxed\" is no single point, but has each structure converged again in HSE06. The hybrids ran only at each cell's weightiest sites and saddles, of which there are mostly 10 to 25. The ionised vacancy's lowest site is the lowest of a search with a short anneal, net of any lasting gain that was found in the glass, and without changes that span the cell, which can lie lower. A neutral form counts only if it keeps its electrons, though one that gives them to the conduction band may lie lower. The methods share their cells, so they can agree on a difference that is only the cells' scatter, and the margin is only about one standard error of a difference. A formation energy has the Fermi level at the same method's conduction edge, with the atoms at rest, counts O from ½O₂ and H from ½H₂, and has Kumagai and Oba's correction for a charge's images, as the mean over the cell's converged structures at that charge. The level is the Fermi level at which the lowest forms that were found at the two charges tie, wherever they lie in the cell. It's counted from that edge, so one in the gap is negative. We found no measured thermodynamic level or formation energy of this defect in an amorphous film, so those and their trends with composition are unchecked. In crystalline ZnO, each method makes the vacancy deep, with no stable +1 charge, as is observed. Its filled level's depth there was 32% (1.0 eV) less than its absorption peak's energy in HSE06, which misses our bar of 0.8 eV, and 9 to 11% less in DD-PBE0 and HISS. With no bar set, 53 neutral vacancies' filled levels in amorphous InGaZnO₄ were compared with the mean optical depths of states in two sorts of transistor, which were put down to vacancies only by comparison with DFT. On average HSE06's were 17 and 31% too shallow, DD-PBE0's 36 and 13% too deep, and HISS's within 15%. HSE06's gap of amorphous InGaZnO₄ is 21% under measured ones, and DD-PBE0's and HISS's are 8 to 9% over."], "members": [{"member": "In:Ga:Zn = 3:1:0, cooled at 10 K/ps", "note": "8 cells have it, and the standard error is about 0.08.", "r²SCAN": 1.22, "HSE06": 1.28, "DD-PBE0": 1.93, "HISS": 2.15, "HSE06, relaxed": 1.34}, {"member": "In:Ga:Zn = 3:1:1, cooled at 10 K/ps", "note": "8 cells have it, and the standard error is about 0.13.", "r²SCAN": 1.43, "HSE06": 1.51, "DD-PBE0": 2.21, "HISS": 2.42, "HSE06, relaxed": 1.59}, {"member": "In:Ga:Zn = 3:1:2, cooled at 10 K/ps", "note": "7 cells have it, and the standard error is about 0.11.", "r²SCAN": 1.43, "HSE06": 1.49, "DD-PBE0": 2.18, "HISS": 2.39, "HSE06, relaxed": 1.56}], "agreement": {"margin": 0.19, "all methods": {"on_each_member's_sign": {"agree": 3, "disagree": 0}, "on_each_pair's_order": {"agree": 2, "disagree": 0, "too_close_to_tell": 1}}, "HSE06 against r²SCAN": {"on_each_member's_sign": {"agree": 3, "disagree": 0}, "on_each_pair's_order": {"agree": 2, "disagree": 0, "too_close_to_tell": 1}, "mean_difference": 0.0667, "mean_absolute_difference_as_percent_of_the_mean_size": 4.9, "mean_absolute_difference_in_changes_between_members_as_percent_of_their_mean_size": null}, "DD-PBE0 against r²SCAN": {"on_each_member's_sign": {"agree": 3, "disagree": 0}, "on_each_pair's_order": {"agree": 2, "disagree": 0, "too_close_to_tell": 1}, "mean_difference": 0.747, "mean_absolute_difference_as_percent_of_the_mean_size": 54.9, "mean_absolute_difference_in_changes_between_members_as_percent_of_their_mean_size": null}, "HISS against r²SCAN": {"on_each_member's_sign": {"agree": 3, "disagree": 0}, "on_each_pair's_order": {"agree": 2, "disagree": 0, "too_close_to_tell": 1}, "mean_difference": 0.96, "mean_absolute_difference_as_percent_of_the_mean_size": 70.6, "mean_absolute_difference_in_changes_between_members_as_percent_of_their_mean_size": null}, "HSE06, relaxed against r²SCAN": {"on_each_member's_sign": {"agree": 3, "disagree": 0}, "on_each_pair's_order": {"agree": 2, "disagree": 0, "too_close_to_tell": 1}, "mean_difference": 0.137, "mean_absolute_difference_as_percent_of_the_mean_size": 10.0, "mean_absolute_difference_in_changes_between_members_as_percent_of_their_mean_size": null}}}, {"quantity": "the mean over cells of a cell's lowest formation energy at charge 0, with the Fermi level at the conduction edge, in eV", "methods_and_checks": ["Plane-wave PAW DFT, in periodic amorphous cells of about 72 metal atoms that a learned potential quenched and r²SCAN relaxed. r²SCAN found the structures, and the hybrids are single points there. DD-PBE0 has 1/ε∞ of exact exchange, and HISS is a double range-separated hybrid. \"HSE06, relaxed\" is no single point, but has each structure converged again in HSE06. The hybrids ran only at each cell's weightiest sites and saddles, of which there are mostly 10 to 25. The ionised vacancy's lowest site is the lowest of a search with a short anneal, net of any lasting gain that was found in the glass, and without changes that span the cell, which can lie lower. A neutral form counts only if it keeps its electrons, though one that gives them to the conduction band may lie lower. The methods share their cells, so they can agree on a difference that is only the cells' scatter, and the margin is only about one standard error of a difference. A formation energy has the Fermi level at the same method's conduction edge, with the atoms at rest, counts O from ½O₂ and H from ½H₂, and has Kumagai and Oba's correction for a charge's images, as the mean over the cell's converged structures at that charge. The level is the Fermi level at which the lowest forms that were found at the two charges tie, wherever they lie in the cell. It's counted from that edge, so one in the gap is negative. We found no measured thermodynamic level or formation energy of this defect in an amorphous film, so those and their trends with composition are unchecked. In crystalline ZnO, each method makes the vacancy deep, with no stable +1 charge, as is observed. Its filled level's depth there was 32% (1.0 eV) less than its absorption peak's energy in HSE06, which misses our bar of 0.8 eV, and 9 to 11% less in DD-PBE0 and HISS. With no bar set, 53 neutral vacancies' filled levels in amorphous InGaZnO₄ were compared with the mean optical depths of states in two sorts of transistor, which were put down to vacancies only by comparison with DFT. On average HSE06's were 17 and 31% too shallow, DD-PBE0's 36 and 13% too deep, and HISS's within 15%. HSE06's gap of amorphous InGaZnO₄ is 21% under measured ones, and DD-PBE0's and HISS's are 8 to 9% over."], "members": [{"member": "In:Ga:Zn = 3:1:0, cooled at 10 K/ps", "note": "8 cells have it, and the standard error is about 0.05.", "r²SCAN": 2.56, "HSE06": 2.29, "DD-PBE0": 2.31, "HISS": 2.64, "HSE06, relaxed": 2.29}, {"member": "In:Ga:Zn = 3:1:1, cooled at 10 K/ps", "note": "8 cells have it, and the standard error is about 0.05.", "r²SCAN": 2.61, "HSE06": 2.4, "DD-PBE0": 2.43, "HISS": 2.8, "HSE06, relaxed": 2.4}, {"member": "In:Ga:Zn = 3:1:2, cooled at 10 K/ps", "note": "7 cells have it, and the standard error is about 0.10.", "r²SCAN": 2.58, "HSE06": 2.34, "DD-PBE0": 2.37, "HISS": 2.69, "HSE06, relaxed": 2.34}], "agreement": {"margin": 0.15, "all methods": {"on_each_member's_sign": {"agree": 3, "disagree": 0}, "on_each_pair's_order": {"agree": 0, "disagree": 0, "too_close_to_tell": 3}}, "HSE06 against r²SCAN": {"on_each_member's_sign": {"agree": 3, "disagree": 0}, "on_each_pair's_order": {"agree": 0, "disagree": 0, "too_close_to_tell": 3}, "mean_difference": -0.24, "mean_absolute_difference_as_percent_of_the_mean_size": 9.3, "mean_absolute_difference_in_changes_between_members_as_percent_of_their_mean_size": null}, "DD-PBE0 against r²SCAN": {"on_each_member's_sign": {"agree": 3, "disagree": 0}, "on_each_pair's_order": {"agree": 0, "disagree": 0, "too_close_to_tell": 3}, "mean_difference": -0.213, "mean_absolute_difference_as_percent_of_the_mean_size": 8.3, "mean_absolute_difference_in_changes_between_members_as_percent_of_their_mean_size": null}, "HISS against r²SCAN": {"on_each_member's_sign": {"agree": 3, "disagree": 0}, "on_each_pair's_order": {"agree": 0, "disagree": 0, "too_close_to_tell": 3}, "mean_difference": 0.127, "mean_absolute_difference_as_percent_of_the_mean_size": 4.9, "mean_absolute_difference_in_changes_between_members_as_percent_of_their_mean_size": null}, "HSE06, relaxed against r²SCAN": {"on_each_member's_sign": {"agree": 3, "disagree": 0}, "on_each_pair's_order": {"agree": 0, "disagree": 0, "too_close_to_tell": 3}, "mean_difference": -0.24, "mean_absolute_difference_as_percent_of_the_mean_size": 9.3, "mean_absolute_difference_in_changes_between_members_as_percent_of_their_mean_size": null}}}, {"quantity": "the mean over cells of the long-range barrier at charge +2, in eV", "methods_and_checks": ["Plane-wave PAW DFT, in periodic amorphous cells of about 72 metal atoms that a learned potential quenched and r²SCAN relaxed. r²SCAN found the structures, and the hybrids are single points there. DD-PBE0 has 1/ε∞ of exact exchange, and HISS is a double range-separated hybrid. \"HSE06, relaxed\" is no single point, but has each structure converged again in HSE06. The hybrids ran only at each cell's weightiest sites and saddles, of which there are mostly 10 to 25. The ionised vacancy's lowest site is the lowest of a search with a short anneal, net of any lasting gain that was found in the glass, and without changes that span the cell, which can lie lower. A neutral form counts only if it keeps its electrons, though one that gives them to the conduction band may lie lower. The methods share their cells, so they can agree on a difference that is only the cells' scatter, and the margin is only about one standard error of a difference. D is the diffusivity of one defect of charge +2 on a cell's network of hops, and the barrier is that of the lowest way across it. D is the vacancy's, as the net flow of O that it carries, and not a tracer's. D at the edge is for the Fermi level at the conduction edge, if the ionised vacancy freely becomes the cell's lowest neutral one, which is assumed not to move. That one's hops would raise it, and a lower neutral form would lower it. It leaves out the charge +1, and the change in vibrations between those two. We found no measured barrier or rate that is known to be this defect's, so these values are unchecked. Models of films' anneals and transistors' drift that were built on like calculations have missed their tests against measurements."], "members": [{"member": "In:Ga:Zn = 3:1:0, cooled at 10 K/ps", "note": "8 cells have it, and the standard error is about 0.07.", "r²SCAN": 1.41, "HSE06": 1.43, "DD-PBE0": 1.44, "HISS": 1.59, "HSE06, relaxed": 1.44}, {"member": "In:Ga:Zn = 3:1:1, cooled at 10 K/ps", "note": "8 cells have it, and the standard error is about 0.10.", "r²SCAN": 1.35, "HSE06": 1.42, "DD-PBE0": 1.42, "HISS": 1.59, "HSE06, relaxed": 1.41}, {"member": "In:Ga:Zn = 3:1:2, cooled at 10 K/ps", "note": "7 cells have it, and the standard error is about 0.09.", "r²SCAN": 1.39, "HSE06": 1.47, "DD-PBE0": 1.48, "HISS": 1.61, "HSE06, relaxed": 1.48}], "agreement": {"margin": 0.14, "all methods": {"on_each_member's_sign": {"agree": 3, "disagree": 0}, "on_each_pair's_order": {"agree": 0, "disagree": 0, "too_close_to_tell": 3}}, "HSE06 against r²SCAN": {"on_each_member's_sign": {"agree": 3, "disagree": 0}, "on_each_pair's_order": {"agree": 0, "disagree": 0, "too_close_to_tell": 3}, "mean_difference": 0.0567, "mean_absolute_difference_as_percent_of_the_mean_size": 4.1, "mean_absolute_difference_in_changes_between_members_as_percent_of_their_mean_size": null}, "DD-PBE0 against r²SCAN": {"on_each_member's_sign": {"agree": 3, "disagree": 0}, "on_each_pair's_order": {"agree": 0, "disagree": 0, "too_close_to_tell": 3}, "mean_difference": 0.0633, "mean_absolute_difference_as_percent_of_the_mean_size": 4.6, "mean_absolute_difference_in_changes_between_members_as_percent_of_their_mean_size": null}, "HISS against r²SCAN": {"on_each_member's_sign": {"agree": 3, "disagree": 0}, "on_each_pair's_order": {"agree": 0, "disagree": 0, "too_close_to_tell": 3}, "mean_difference": 0.213, "mean_absolute_difference_as_percent_of_the_mean_size": 15.4, "mean_absolute_difference_in_changes_between_members_as_percent_of_their_mean_size": null}, "HSE06, relaxed against r²SCAN": {"on_each_member's_sign": {"agree": 3, "disagree": 0}, "on_each_pair's_order": {"agree": 0, "disagree": 0, "too_close_to_tell": 3}, "mean_difference": 0.06, "mean_absolute_difference_as_percent_of_the_mean_size": 4.3, "mean_absolute_difference_in_changes_between_members_as_percent_of_their_mean_size": null}}}, {"quantity": "the mean over cells of the formation energy at charge +2 at the top of the lowest way of hops across a cell, with the Fermi level at the conduction edge, in eV", "methods_and_checks": ["Plane-wave PAW DFT, in periodic amorphous cells of about 72 metal atoms that a learned potential quenched and r²SCAN relaxed. r²SCAN found the structures, and the hybrids are single points there. DD-PBE0 has 1/ε∞ of exact exchange, and HISS is a double range-separated hybrid. \"HSE06, relaxed\" is no single point, but has each structure converged again in HSE06. The hybrids ran only at each cell's weightiest sites and saddles, of which there are mostly 10 to 25. The ionised vacancy's lowest site is the lowest of a search with a short anneal, net of any lasting gain that was found in the glass, and without changes that span the cell, which can lie lower. A neutral form counts only if it keeps its electrons, though one that gives them to the conduction band may lie lower. The methods share their cells, so they can agree on a difference that is only the cells' scatter, and the margin is only about one standard error of a difference. A formation energy has the Fermi level at the same method's conduction edge, with the atoms at rest, counts O from ½O₂ and H from ½H₂, and has Kumagai and Oba's correction for a charge's images, as the mean over the cell's converged structures at that charge. The level is the Fermi level at which the lowest forms that were found at the two charges tie, wherever they lie in the cell. It's counted from that edge, so one in the gap is negative. We found no measured barrier or rate that is known to be this defect's, so these values are unchecked. Models of films' anneals and transistors' drift that were built on like calculations have missed their tests against measurements."], "members": [{"member": "In:Ga:Zn = 3:1:0, cooled at 10 K/ps", "note": "8 cells have it, and the standard error is about 0.08.", "r²SCAN": 2.63, "HSE06": 2.71, "DD-PBE0": 3.37, "HISS": 3.75, "HSE06, relaxed": 2.79}, {"member": "In:Ga:Zn = 3:1:1, cooled at 10 K/ps", "note": "8 cells have it, and the standard error is about 0.11.", "r²SCAN": 2.78, "HSE06": 2.93, "DD-PBE0": 3.64, "HISS": 4.01, "HSE06, relaxed": 2.99}, {"member": "In:Ga:Zn = 3:1:2, cooled at 10 K/ps", "note": "7 cells have it, and the standard error is about 0.09.", "r²SCAN": 2.82, "HSE06": 2.96, "DD-PBE0": 3.66, "HISS": 4.0, "HSE06, relaxed": 3.03}], "agreement": {"margin": 0.15, "all methods": {"on_each_member's_sign": {"agree": 3, "disagree": 0}, "on_each_pair's_order": {"agree": 1, "disagree": 0, "too_close_to_tell": 2}}, "HSE06 against r²SCAN": {"on_each_member's_sign": {"agree": 3, "disagree": 0}, "on_each_pair's_order": {"agree": 1, "disagree": 0, "too_close_to_tell": 2}, "mean_difference": 0.123, "mean_absolute_difference_as_percent_of_the_mean_size": 4.5, "mean_absolute_difference_in_changes_between_members_as_percent_of_their_mean_size": null}, "DD-PBE0 against r²SCAN": {"on_each_member's_sign": {"agree": 3, "disagree": 0}, "on_each_pair's_order": {"agree": 1, "disagree": 0, "too_close_to_tell": 2}, "mean_difference": 0.813, "mean_absolute_difference_as_percent_of_the_mean_size": 29.6, "mean_absolute_difference_in_changes_between_members_as_percent_of_their_mean_size": null}, "HISS against r²SCAN": {"on_each_member's_sign": {"agree": 3, "disagree": 0}, "on_each_pair's_order": {"agree": 1, "disagree": 0, "too_close_to_tell": 2}, "mean_difference": 1.18, "mean_absolute_difference_as_percent_of_the_mean_size": 42.9, "mean_absolute_difference_in_changes_between_members_as_percent_of_their_mean_size": null}, "HSE06, relaxed against r²SCAN": {"on_each_member's_sign": {"agree": 3, "disagree": 0}, "on_each_pair's_order": {"agree": 1, "disagree": 0, "too_close_to_tell": 2}, "mean_difference": 0.193, "mean_absolute_difference_as_percent_of_the_mean_size": 7.0, "mean_absolute_difference_in_changes_between_members_as_percent_of_their_mean_size": null}}}, {"quantity": "the mean over cells of log10 of D, in cm²/s, at 300 °C", "methods_and_checks": ["Plane-wave PAW DFT, in periodic amorphous cells of about 72 metal atoms that a learned potential quenched and r²SCAN relaxed. r²SCAN found the structures, and the hybrids are single points there. DD-PBE0 has 1/ε∞ of exact exchange, and HISS is a double range-separated hybrid. \"HSE06, relaxed\" is no single point, but has each structure converged again in HSE06. The hybrids ran only at each cell's weightiest sites and saddles, of which there are mostly 10 to 25. The ionised vacancy's lowest site is the lowest of a search with a short anneal, net of any lasting gain that was found in the glass, and without changes that span the cell, which can lie lower. A neutral form counts only if it keeps its electrons, though one that gives them to the conduction band may lie lower. The methods share their cells, so they can agree on a difference that is only the cells' scatter, and the margin is only about one standard error of a difference. D is the diffusivity of one defect of charge +2 on a cell's network of hops, and the barrier is that of the lowest way across it. D is the vacancy's, as the net flow of O that it carries, and not a tracer's. D at the edge is for the Fermi level at the conduction edge, if the ionised vacancy freely becomes the cell's lowest neutral one, which is assumed not to move. That one's hops would raise it, and a lower neutral form would lower it. It leaves out the charge +1, and the change in vibrations between those two. We found no measured barrier or rate that is known to be this defect's, so these values are unchecked. Models of films' anneals and transistors' drift that were built on like calculations have missed their tests against measurements."], "members": [{"member": "In:Ga:Zn = 3:1:0, cooled at 10 K/ps", "note": "8 cells have it, and the standard error is about 0.6.", "r²SCAN": -13.6, "HSE06": -13.8, "DD-PBE0": -13.8, "HISS": -14.8, "HSE06, relaxed": -13.8}, {"member": "In:Ga:Zn = 3:1:1, cooled at 10 K/ps", "note": "8 cells have it, and the standard error is about 0.8.", "r²SCAN": -13.0, "HSE06": -13.2, "DD-PBE0": -13.3, "HISS": -14.5, "HSE06, relaxed": -13.1}, {"member": "In:Ga:Zn = 3:1:2, cooled at 10 K/ps", "note": "7 cells have it, and the standard error is about 0.7.", "r²SCAN": -13.5, "HSE06": -13.9, "DD-PBE0": -14.0, "HISS": -14.9, "HSE06, relaxed": -13.9}], "agreement": {"margin": 1.08, "all methods": {"on_each_member's_sign": {"agree": 3, "disagree": 0}, "on_each_pair's_order": {"agree": 0, "disagree": 0, "too_close_to_tell": 3}}, "HSE06 against r²SCAN": {"on_each_member's_sign": {"agree": 3, "disagree": 0}, "on_each_pair's_order": {"agree": 0, "disagree": 0, "too_close_to_tell": 3}, "mean_difference": -0.267, "mean_absolute_difference_as_percent_of_the_mean_size": 2.0, "mean_absolute_difference_in_changes_between_members_as_percent_of_their_mean_size": null}, "DD-PBE0 against r²SCAN": {"on_each_member's_sign": {"agree": 3, "disagree": 0}, "on_each_pair's_order": {"agree": 0, "disagree": 0, "too_close_to_tell": 3}, "mean_difference": -0.333, "mean_absolute_difference_as_percent_of_the_mean_size": 2.5, "mean_absolute_difference_in_changes_between_members_as_percent_of_their_mean_size": null}, "HISS against r²SCAN": {"on_each_member's_sign": {"agree": 3, "disagree": 0}, "on_each_pair's_order": {"agree": 0, "disagree": 0, "too_close_to_tell": 3}, "mean_difference": -1.37, "mean_absolute_difference_as_percent_of_the_mean_size": 10.2, "mean_absolute_difference_in_changes_between_members_as_percent_of_their_mean_size": null}, "HSE06, relaxed against r²SCAN": {"on_each_member's_sign": {"agree": 3, "disagree": 0}, "on_each_pair's_order": {"agree": 0, "disagree": 0, "too_close_to_tell": 3}, "mean_difference": -0.233, "mean_absolute_difference_as_percent_of_the_mean_size": 1.7, "mean_absolute_difference_in_changes_between_members_as_percent_of_their_mean_size": null}}}, {"quantity": "the mean over cells of log10 of D at the edge, in cm²/s, at 300 °C", "methods_and_checks": ["Plane-wave PAW DFT, in periodic amorphous cells of about 72 metal atoms that a learned potential quenched and r²SCAN relaxed. r²SCAN found the structures, and the hybrids are single points there. DD-PBE0 has 1/ε∞ of exact exchange, and HISS is a double range-separated hybrid. \"HSE06, relaxed\" is no single point, but has each structure converged again in HSE06. The hybrids ran only at each cell's weightiest sites and saddles, of which there are mostly 10 to 25. The ionised vacancy's lowest site is the lowest of a search with a short anneal, net of any lasting gain that was found in the glass, and without changes that span the cell, which can lie lower. A neutral form counts only if it keeps its electrons, though one that gives them to the conduction band may lie lower. The methods share their cells, so they can agree on a difference that is only the cells' scatter, and the margin is only about one standard error of a difference. D is the diffusivity of one defect of charge +2 on a cell's network of hops, and the barrier is that of the lowest way across it. D is the vacancy's, as the net flow of O that it carries, and not a tracer's. D at the edge is for the Fermi level at the conduction edge, if the ionised vacancy freely becomes the cell's lowest neutral one, which is assumed not to move. That one's hops would raise it, and a lower neutral form would lower it. It leaves out the charge +1, and the change in vibrations between those two. We found no measured barrier or rate that is known to be this defect's, so these values are unchecked. Models of films' anneals and transistors' drift that were built on like calculations have missed their tests against measurements."], "members": [{"member": "In:Ga:Zn = 3:1:0, cooled at 10 K/ps", "note": "8 cells have it, and the standard error is about 0.6.", "r²SCAN": -13.6, "HSE06": -13.8, "DD-PBE0": -13.8, "HISS": -14.8, "HSE06, relaxed": -13.8}, {"member": "In:Ga:Zn = 3:1:1, cooled at 10 K/ps", "note": "8 cells have it, and the standard error is about 0.7.", "r²SCAN": -13.0, "HSE06": -13.2, "DD-PBE0": -13.8, "HISS": -14.8, "HSE06, relaxed": -13.1}, {"member": "In:Ga:Zn = 3:1:2, cooled at 10 K/ps", "note": "7 cells have it, and the standard error is about 0.7.", "r²SCAN": -13.5, "HSE06": -13.9, "HISS": -15.0, "HSE06, relaxed": -13.9}]}]}